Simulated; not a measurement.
{"formula": "P2TeS6", "space_group": "R3", "property": "point defect", "of": {"defect": "O on S's site", "site": ["S", "9b", -0.0084, 0.3126, 0.9712]}, "method": {"name": "r²SCAN+rVV10 supercell at one k-point, searched from several starting structures in PBEsol, corrected for its size, and set against HSE06's band edges", "program": "VASP 6.6.1, with our DFT code for the band edges and the permittivity, and pydefect 0.10.1 for the correction"}, "notes": ["Charges from +2 to −2 were calculated, in a supercell of 54 atoms whose images lie 11.4 Å apart. There, at one mean-value k-point, away from Γ, VASP relaxed 18 defect structures with PBEsol, and then, with r²SCAN+rVV10, the best at each charge that the defect held. A relaxation stops, often at its first step in the second functional, once it is predicted to gain under 4 meV more in the first or 8 meV in the second, and that gain is counted. One that runs out of steps may have up to 50 meV left. The size correction (after Kumagai and Oba) uses a static permittivity of 6 to 32 by axis. Of two sites it is on the one that is lowest at a charge of 0, by 0.00 eV in PBEsol. Its other charges were started only there, and on another site its levels may differ.", "O₂ is taken as no richer than at 1000 K and 1 bar, and all else is at 0 K.", "An electron that might trap itself beside it wasn't sought. Only the nearest neighbours are listed, so longer bonds may be left out.", "The remaining notes are on the crystal's structure and ground state.", "The gap in r²SCAN+rVV10 is typically 20 to 30% too narrow, by our tests.", "With spin–orbit coupling a gap in r²SCAN+rVV10 is usually too narrow, so it needn't be nearer the real one than the gap without."], "caution": "Some of these results are doubtful; see the notes after them.", "structure": {"cell": {"a": 6.141, "c": 19.541}, "sites": [["P", "3a", 0, 0, 0], ["P", "3a", 0, 0, 0.1136], ["Te", "3a", 0, 0, 0.3896], ["S", "9b", 0, 0.6828, 0.1427], ["S", "9b", -0.0084, 0.3126, 0.9712]], "relaxed_in": "r²SCAN+rVV10", "starting_structure": "a guess, made by putting other elements into another crystal's structure, and relaxing or resizing it with learned potentials"}, "values": {"host_band_gap_eV": 1.99, "stable_charges": [0], "further_charges_may_be_stable": true, "transition_levels": [], "formation_energy_with_fermi_level_at_valence_band_top_eV": {"0": 0.65}, "formation_energy_with_fermi_level_in_mid_gap_eV": 0.65, "growth_for_these_energies": {"favours_the_defect": "most", "chemical_potentials_from_elements_at_0_K_eV": {"O": -2.78, "S": -0.04}, "in_equilibrium_with": ["elemental Te", "solid P₂S₇ from the Materials Project", "solid P₂O₅ from the Materials Project"]}}, "ground_state": {"method": "r²SCAN+rVV10", "program": "our DFT code", "energy_above_hull_meV_per_atom": 0, "magnetic_order": "none"}, "notes_on_the_results": {"notes": ["Aligned by the mean electrostatic potential, HSE06's valence-band top lies 0.21 eV below r²SCAN+rVV10's, and its conduction-band bottom 0.17 eV above r²SCAN+rVV10's, whose gap is 1.62 eV with the supercell's settings. These values leave out spin–orbit coupling, which narrows the ground state's gap by 0.17 eV. Unless it is said below, a deep level stays put while those edges move, so its depth changes by that edge's shift.", "At a charge of 0, it has 1 P at 1.53 Å, where S had 1 P at 2.03 Å, and lies 0.6 Å off the site. At a charge of −1, with one unpaired electron and 78% of the atoms' spin on one Te and one S, it has 1 P at 1.50 Å, where S had 1 P at 2.03 Å, and lies 0.6 Å off the site. At a charge of −2, it has 1 P at 1.48 Å, where S had 1 P at 2.03 Å, and lies 0.8 Å off the site.", "The following capture's numbers are only for information, and aren't settled, since the energy of one of its two charges isn't. At a charge of −1 the defect can capture a hole from the valence-band top, which frees 1.28 eV. The atoms then move, by 5.9 amu^½ Å in mass-weighted distance, and give 0.82 eV to phonons, so the emission peaks at 0.46 eV. Of that relaxation, 0.13 eV is the correction for the cell's size, mostly for the ions' polarisation beyond it. The motion and its forces are only those within the cell. By the forces that set off that motion, the phonons' mean energy is 22 meV, and so the Huang–Rhys factor is 37. That makes the band 0.32 eV wide at half its height in the cold, and 0.50 eV at 300 K. The two states' parabolas cross 0.07 eV up, which is the classical barrier to capture without light. Any error in HSE06's gap passes into these energies.", "At a charge of −2 at least one starting structure didn't settle, or rearranged the whole cell, and is left out.", "At a charge of −1, but for the move of the conduction-band bottom to HSE06's, electrons are bound hardly more deeply than in the perfect crystal, if at all, and may lie on the host. So that charge isn't counted. Whether a charge more negative than 0 is stable isn't known, since that turns on an energy that this method can't give.", "These numbers aren't settled, and are only for information. With the Fermi level at the valence-band top, the formation energy came out at 1.93 eV at a charge of −1 and 3.24 eV at −2. Counted from the valence-band top, the runs put the level (0/−1) at 1.28 eV and the level (−1/−2) at 1.31 eV.", "With the Fermi level at the valence-band top, the formation energy is 2.14 eV at a charge of +2. By these runs that charge is never stable, and in a larger cell the defect may not keep it."], "on_the_method": {"known_error": "This sort of defect wasn't checked systematically, but donors' levels deeper than 0.1 eV were 0.4 eV from measured ones on average, and anion vacancies' 0.6 eV; formation energies were 0.5 eV off for Schottky and Frenkel pairs, nearly all in halides, and a like calculation of neutral oxygen vacancies was 0.8 eV off."}}, "run_times": {"this_property": ["Our DFT code, r²SCAN single point, 2 runs (9 atoms): 8 s (4×4×4 k-mesh) and 14 s (200 k-points) on 4 vCPUs (AMD EPYC).", "Our DFT code, r²SCAN single point with band energies, 3 runs (9 atoms, 4×4×4 k-mesh): from 30 s (bands at 30 k-points) to 37 s (bands at 49 k-points) on 4 vCPUs (Intel Xeon), summing to 1.7 min.", "Our DFT code, HSE06 single point with band energies (9 atoms, 4×4×4 k-mesh, bands at 3 k-points): 92 s on 16 vCPUs (AMD EPYC).", "Our DFT code, r²SCAN single point with band energies (9 atoms, 98 k-points, bands at 4 k-points): 6 s on 4 vCPUs (AMD EPYC).", "Our DFT code, r²SCAN DFPT Γ-point phonons, permittivity and Born charges with their ground state (9 atoms, 81 k-points, further k-points of its own for the field's response): 22 s on 16 vCPUs (AMD EPYC).", "pydefect, finite-size charge corrections, 26 runs: 2 to 6 s each on 4 vCPUs (AMD EPYC), summing to 75 s.", "Its runs, timed or not, include those on the perfect crystal, and any on an element, but not those behind its hull of competing phases."]}}